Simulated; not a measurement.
{"formula": "Gd3OsO7", "space_group": "Amm2", "property": "orbital make-up of the electronic states", "method": {"name": "r²SCAN, with Löwdin's projections of the states", "program": "our DFT code", "known_error": "In our tests on 61 crystals, our DFT code and VASP agreed within 0.05 eV on a centre and 1 point on a share nine times in ten, but another choice of orbitals often changes a share by 10 to 60% of itself, and typically moves a centre by 0.1 eV, or by 0.3 for an early metal's d and 0.7 for a metal's p."}, "notes": ["Our DFT code projects the states on free atoms' orbitals, made orthogonal by Löwdin's method, and our own script averages over energy, so counts and shares are approximate.", "A shell's centre is the mean energy of the middle 80% of its filled states, over all its element's atoms, and its marks are the means around their 10% and 90% points. Its count includes its share of the bonds, so a formally empty shell has one too.", "What a shell has below the lowest energy that is counted, as in the 2s bands of N, O and F, is left out, so its count can be short.", "r²SCAN puts Gd's filled 4f states about 3 eV too high, and its empty ones too low.", "Energies are from the valence-band top, and states are counted down to −12 eV. A shell may have gaps between its marks, so its centre is a mean and needn't be a level. Weight in a distant band can pull a mark far out, and the centre too.", "The shares of the highest filled and the lowest empty state are means over any states that are degenerate with them. Those within 0.3 eV can differ, since a flatter band nearby can outweigh that state.", "The rest of the states lies in shells that aren't named, such as most elements' outer s, or in no orbital, as between the atoms. Most metals' empty p shells aren't projected on, so their neighbours' counts and shares take in part of that weight.", "The d shell of Gd is wide enough to take in part of the neighbours' states, so its weight in the filled states can be too high.", "These states are calculated without spin–orbit coupling, which would split Gd 4f and Os 5d.", "The remaining notes are on the crystal's structure and ground state.", "With spin–orbit coupling a gap in r²SCAN is usually too narrow, so it needn't be nearer the real one than the gap without.", "The magnetic orders were compared without spin–orbit coupling, which is strong on Os, and can change which is lowest.", "r²SCAN can choose the wrong magnetic order, or give one to a crystal that really has none."], "caution": "The crystal's structure or ground state is in some doubt; see the notes after the results.", "values": {"filled_shells": {"Gd 5d": {"electrons_per_atom": 1.2, "centre_eV": -3.57, "lower_mark_eV": -5.7, "upper_mark_eV": -1.8}, "Gd 4f": {"electrons_per_atom": 7.1, "centre_eV": -3.33, "lower_mark_eV": -3.8, "upper_mark_eV": -2.5}, "Os 5d": {"electrons_per_atom": 5.2, "centre_eV": -4.39, "lower_mark_eV": -7.0, "upper_mark_eV": -0.3}, "O 2p": {"electrons_per_atom": 4.9, "centre_eV": -3.3, "lower_mark_eV": -6.0, "upper_mark_eV": -1.5}}, "shares_within_0.3_eV_of_the_valence_band_top_percent": {"O 2p": 47, "Os 5d": 45, "Gd 5d": 4, "Gd 4f": 1, "the rest": 3}, "shares_within_0.3_eV_of_the_conduction_band_bottom_percent": {"Os 5d": 67, "O 2p": 24, "Gd 5d": 5, "Gd 4f": 1, "the rest": 4}, "shares_of_the_highest_filled_state_percent": {"O 2p": 50, "Os 5d": 43, "Gd 5d": 3, "Gd 4f": 2, "the rest": 3}, "shares_of_the_lowest_empty_state_percent": {"Os 5d": 69, "O 2p": 15, "Gd 5d": 9, "the rest": 6}, "other_spins_edge_below_the_valence_band_top_eV": 0.03, "other_spins_edge_above_the_conduction_band_bottom_eV": 0.02, "top_and_bottom_have_opposite_spins": false}, "structure": {"cell": {"a": 7.419, "b": 10.627, "c": 7.418}, "sites": [["Gd", "4c", 0.2484, 0, 0], ["Gd", "4d", 0, 0.2243, 0.3165], ["Gd", "4e", 0.5, 0.2307, 0.7282], ["Os", "4c", 0.251, 0, 0.525], ["O", "2a", 0, 0, 0.4508], ["O", "2b", 0.5, 0, 0.6043], ["O", "4d", 0, 0.1337, 0.0443], ["O", "4e", 0.5, 0.132, 0.9978], ["O", "8f", 0.2148, 0.126, 0.718], ["O", "8f", 0.2869, 0.1283, 0.3416]], "relaxed_in": "r²SCAN", "starting_structure": "a calculated one from the Materials Project"}, "ground_state": {"method": "r²SCAN", "program": "our DFT code", "energy_above_hull_meV_per_atom": 0, "magnetic_order": "ferrimagnetic", "kind_of_order_is_decided_in_this_method": false}, "notes_on_the_results": {"notes": ["The remaining notes are on the crystal's structure and ground state.", "The crystal's relaxation began in space group Cmcm with 22 atoms in the primitive cell, and didn't keep that symmetry.", "The magnetic order is undecided, since the lowest states are too close to rank with confidence.", "Without a U, the gap in r²SCAN of a compound with moments on an open d shell can be several times too narrow."]}, "run_times": {"this_property": ["Our DFT code, r²SCAN single point with density of states (22 atoms, 4×4×4 k-mesh, 648-point k-mesh for the density of states, spin-polarised): 6.5 min on 16 vCPUs (AMD EPYC)."]}}